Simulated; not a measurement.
{"formula": "Rb2NpNb3O12", "space_group": "R-3m", "property": "band gap", "method": {"name": "HSE06, without phonons or spin–orbit coupling, but for the values that name the coupling", "program": "dft", "known_error": "In our three tests on gaps that end in an empty f level, HSE06 without spin–orbit coupling lay 0 to 1.1 eV above the measured optical gap."}, "notes": ["The change that spin–orbit coupling makes to the gap is from HSE06 made self-consistent with it.", "Coordinates of k are in the reciprocal axes of the conventional cell."], "values": {"band_gap_eV": 2.59, "gap_type": "direct", "valence_top_at": "zone-boundary point k = (0, 0, 1.5)", "conduction_bottom_at": "zone-boundary point k = (0, 0, 1.5)", "least_direct_gap_eV": 2.59, "band_gap_with_spin_orbit_eV": 2.26, "least_direct_gap_with_spin_orbit_eV": 2.26}, "structure": {"cell": {"a": 7.391, "c": 18.79}, "sites": [["Rb", "6c", 0, 0, 0.3929], ["Np", "3a", 0, 0, 0], ["Nb", "9d", 0.5, 0, 0.5], ["O", "18h", 0.1253, 0.8747, 0.1848], ["O", "18h", 0.1277, 0.8723, 0.9382]], "relaxed_in": "r²SCAN", "starting_structure": "a calculated one from the Alexandria database"}, "ground_state": {"method": "r²SCAN", "program": "dft", "energy_above_hull_meV_per_atom": 49, "band_gap_eV": 0.98, "band_gap_with_spin_orbit_eV": 0.81, "magnetic_order": "none"}, "notes_on_the_results": {"notes": ["The conduction bands are as low at Γ, to within 0.01 eV."]}, "run_times": {"this_property": ["HSE06 single point with band energies, 2 runs (18 atoms): 37 s (16 k-points, bands at 2 k-points) and 1.8 min (4×4×4 k-mesh, bands at 1 k-point) on 16 vCPUs (Intel Xeon).", "HSE06+SOC single point with band energies (18 atoms, 16 k-points, bands at 2 k-points): 4.5 min on 16 vCPUs (Intel Xeon).", "Together these used 1.8 vCPU-hours."]}}